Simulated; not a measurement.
{"formula": "Ta6Cr5Ru", "space_group": "Immm", "property": "magnetocrystalline anisotropy and orbital moments", "method": {"name": "r²SCAN with spin–orbit coupling, in the projected form, by second variation, summed by tetrahedra", "program": "dft", "known_error": "On 20 ferromagnetic metals in our tests, given their measured structures and orders, it had the measured easy direction for 16 and the anisotropy constant within a factor of two for 10, but another order can reverse its sign. r²SCAN has no unique form for spins that can tilt. On 60 random magnets with small cells, in the DFT code but with smearing, older PAW data and coarser k-meshes, the spin–orbit part in its multicollinear form, which we trust less, differed from the projected form's by a median of 21%, and had the other sign for 6. In the projected form, second variation came within 10% of self-consistent runs for 56 of the 58 of those that had both."}, "notes": ["With so heavy an element, second variation can be a third off a self-consistent result.", "The anisotropy is for 0 K, and includes the dipolar energy. We haven't tested the orbital moments against measurements.", "An element's sites are numbered as they come in the structure.", "The remaining notes are on the crystal's structure and ground state.", "r²SCAN puts the magnetic metals Cr, Fe and Co too low in energy beside many of their compounds, so one that has been made can seem unstable, most of all where that element is among its competing phases.", "r²SCAN can give a metal moments that are too large, or that the real one lacks, and can choose the wrong order."], "caution": "Some of these results are doubtful; see the notes after them.", "values": {"anisotropy_constant_MJ_per_m3": 0.059, "anisotropy_energy_meV_per_magnetic_atom": 0.013, "easy_axis": "b", "hard_axis": "c", "direction_is_clear_of_the_k_point_error": false, "spin_magnetisation_T": 0.2, "orbital_moments_μB": {"spins along b": {"Ta1": -0.023, "Ta2": -0.027, "Cr1": -0.014, "Cr2": -0.034, "Cr3": -0.02, "Ru": 0.009}, "spins along a": {"Ta1": -0.028, "Ta2": -0.025, "Cr1": -0.015, "Cr2": -0.032, "Cr3": -0.022, "Ru": 0.009}}}, "structure": {"cell": {"a": 4.396, "b": 6.213, "c": 13.135}, "sites": [["Ta", "4g", 0, 0.2459, 0], ["Ta", "8l", 0, 0.2521, 0.3318], ["Cr", "2b", 0, 0.5, 0.5], ["Cr", "4i", 0, 0, 0.1661], ["Cr", "4j", 0.5, 0, 0.3323], ["Ru", "2c", 0.5, 0.5, 0]], "relaxed_in": "r²SCAN", "starting_structure": "a guess, made by putting other elements into a known structure and scaling its cell"}, "ground_state": {"method": "r²SCAN", "program": "dft", "energy_above_hull_meV_per_atom": 63, "magnetic_order": "ferromagnetic"}, "notes_on_the_results": {"notes": ["Spin–orbit coupling is added to the collinear state by second variation. In r²SCAN the spin moments within atomic spheres are Ta1 −0.20, Ta2 −0.21, Cr1 0.86, Cr2 1.06, Cr3 0.88, Ru 0.05 μB.", "The easiest direction comes out as b. Spins along a cost 0.013 meV per magnetic atom more, and along c, the hardest, 0.043. The barrier between the first two is K = 0.059 MJ/m³, to within about 0.193 from the k-points and how they are summed. K is too near its error, so which direction is easier isn't settled.", "In meV per magnetic atom, the energy along a less that along b is made of +0.012 from spin–orbit coupling in second variation with smearing, +0.001 from removing the smearing and +0.000 from the dipolar fields between the atoms (without a sample's shape). Half the change in each element's spin–orbit energy is Ta +0.030, Cr +0.008, Ru −0.006. That splits what two elements cause together equally between them, and would add up to the first part if second order were exact. Here the shares add up to +0.032, which is far from it, so they are at best a rough guide to which element causes the anisotropy.", "Orbital moments are means over a site's atoms, projected on orthogonalised (Löwdin) atomic orbitals, in second variation, and positive where parallel to the atom's spin.", "The anisotropy field 2|K|/M would be 0.74 T and the hardness 1.35, but no field, magnetic hardness or energy product is given as a value, since K's sign isn't settled.", "The dipolar part is summed over the spin density of the run without spin–orbit coupling. It leaves out each atom's field on itself, taking an atom to be all the points that lie nearest to it.", "In its projected form, r²SCAN sees the spin density only along the direction that is being tested, so a tilt of the spins away from that direction has no exchange field.", "The finest k-mesh has 6,561 points. The directions' energies are summed on it by tetrahedra, which have no smearing but converge more slowly with the k-mesh. The density, the spin and orbital moments and the elements' shares have a Gaussian smearing of 0.1 eV. The PAW data and the cutoff, of 528 eV, are the defaults of the DFT code."]}, "run_times": {"this_property": ["r²SCAN single point (12 atoms, 243 k-points, spin-polarised): 30 s on 8 vCPUs (Intel Xeon).", "NumPy and SciPy, dipolar sum over the spin density: 4 s on 8 vCPUs (Intel Xeon).", "r²SCAN single point with force-theorem magnetic anisotropy, continued from the converged state, 2 runs (12 atoms, 243 k-points, spin-polarised): 4.8 min (1,944-point k-mesh for the non-self-consistent bands) and 16 min (6,561-point k-mesh for the non-self-consistent bands) on 8 vCPUs (Intel Xeon).", "Together these used 2.8 vCPU-hours."]}}